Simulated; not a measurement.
{"formula": "Na2HgO2", "space_group": "I4/mmm", "property": "spin–orbit splittings at the band edges", "method": {"name": "r²SCAN with spin–orbit coupling", "program": "dft", "known_error": "In our tests on 11 semiconductors with no atom heavier than tellurium, r²SCAN's split-off energies were typically 5% under the measured ones (in Carrier and Wei, arXiv:cond-mat/0403409), while its gaps are usually too narrow, and its spin splittings have had only one test against measurement (Sakano et al., arXiv:1205.3005)."}, "notes": ["The bands, and so the gap, were made self-consistent with spin–orbit coupling, with no atom moved.", "The crystal has an inversion, which with time reversal keeps every level twofold, so no band's spins are split.", "Coordinates of k are in the reciprocal axes of the conventional cell.", "The remaining notes are on the crystal's structure and ground state.", "The gap in r²SCAN is typically 20 to 30% too narrow, by our tests."], "caution": "The crystal's structure or ground state is in some doubt; see the notes after the results.", "structure": {"cell": {"a": 3.388, "c": 13.296}, "sites": [["Na", "4e", 0, 0, 0.3229], ["Hg", "2a", 0, 0, 0], ["O", "4e", 0, 0, 0.1487]], "relaxed_in": "r²SCAN", "starting_structure": "a measured one from the Crystallography Open Database"}, "values": {"r²SCAN_gap_without_the_coupling_eV": 2.09, "r²SCAN_gap_with_the_coupling_eV": 2.0, "valence_top_at": "zone-boundary point k = (0, 0, 1)", "conduction_bottom_at": "near k = (0.51, 0, 0.01)", "valence_spin_splitting_meV": 0, "valence_spin_splitting_coefficient_α_eV_Å": 0, "conduction_spin_splitting_meV": 0, "conduction_spin_splitting_coefficient_α_eV_Å": 0}, "ground_state": {"method": "r²SCAN", "program": "dft", "energy_above_hull_meV_per_atom": 0, "magnetic_order": "none"}, "notes_on_the_results": {"notes": ["Without the coupling, neither edge is a threefold level that lies clear of the other bands, so no split-off energy is given.", "The remaining notes are on the crystal's structure and ground state.", "Learned potentials relaxed some other structures of this formula and put them higher, and DFT didn't calculate them, so one may still be lower."]}, "run_times": {"this_property": ["r²SCAN+SOC single point with band energies (5 atoms, 147 k-points, with a search for the band edges over many further k-points): 1.8 min on 16 vCPUs (AMD EPYC)."]}}